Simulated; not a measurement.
{"formula": "Ta2B", "space_group": "I4/mcm", "property": "Raman spectrum", "method": {"name": "harmonic modes at Γ, from force constants by perturbation theory in r²SCAN", "program": "The DFT code, with our own scripts for the modes and their symmetries", "known_error": "In our tests on 8 metals, half of 23 measured Raman lines were met within 2.1%, but three were 13 to 15% off; none of those crystals had an imaginary mode at Γ."}, "notes": ["Only a few kinds of bond are examined in naming a mode's motion, so it may also stretch others.", "The lines' areas aren't calculated.", "The k-points can move a metal's low modes far: in our tests a denser mesh raised one by half in one metal, and made a large imaginary one real in another.", "The values leave out spin–orbit coupling."], "caution": "Some of these results are doubtful; see the notes after them.", "structure": {"cell": {"a": 5.787, "c": 4.865}, "sites": [["Ta", "8h", 0.1667, 0.6667, 0], ["B", "4a", 0, 0, 0.25]], "relaxed_in": "r²SCAN", "starting_structure": "a measured one from the Crystallography Open Database"}, "values": {"lines_allowed_by_symmetry": 5, "strongest_line_cm-1": null, "strongest_line_percent_of_area": null, "strongest_line_efficiency_1e-9_per_cm_per_sr": null, "total_efficiency_1e-9_per_cm_per_sr": null, "lines": [{"frequency_cm-1": 162, "symmetry": "B1g", "kinetic_energy_and_motion": "Ta 100%"}, {"frequency_cm-1": 185, "symmetry": "A1g", "kinetic_energy_and_motion": "Ta 100%"}, {"frequency_cm-1": 193, "symmetry": "Eg", "kinetic_energy_and_motion": "Ta 99%"}, {"frequency_cm-1": 206, "symmetry": "B2g", "kinetic_energy_and_motion": "Ta 100%"}, {"frequency_cm-1": 570, "symmetry": "Eg", "kinetic_energy_and_motion": "B 99%; stretches Ta–B"}], "optical_modes_by_where_symmetry_allows_them": {"Raman": "A1g + B1g + B2g + 2Eg", "infrared": "A2u + 2Eu", "neither Raman nor infrared": "2A2g + B1u"}}, "ground_state": {"method": "r²SCAN", "program": "dft", "energy_above_hull_meV_per_atom": 33, "magnetic_order": "none"}, "notes_on_the_results": {"notes": ["In r²SCAN the crystal has no gap, so any laser would be in resonance.", "An imaginary frequency means that in r²SCAN the crystal would distort along that vibration. Moving the atoms along the vibration at 149i cm⁻¹ would lower the space group to I4/m.", "An imaginary mode, A2g at 149i cm⁻¹, isn't Raman-active, and so isn't among the lines.", "Its harmonic spectrum, by frozen waves, has a mode of 151i cm⁻¹ at Γ, so the crystal may distort at 0 K, and all of this is for the undistorted structure."]}, "run_times": {"this_property": ["r²SCAN DFPT Γ-point phonons with their ground state (6 atoms, 1,008 k-points): 1.8 min on 16 vCPUs (AMD EPYC)."]}}